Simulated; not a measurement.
{"title": "Selective deposition: MoCl₅ [molybdenum pentachloride] on a layer of the inhibitor aniline on bare Cu(110)", "layer": {"each_molecule_binds_by": "aniline → C₆H₆N* + ½ H₂", "molecules_in_the_full_cell": 4, "molecules_per_nm2": 3.7, "note": "The layer is taken as given here, whether or not it would form and last at a process's temperature."}, "notation": "A star marks what is bound to the surface, and an inhibitor's group is written as its formula in square brackets.", "series": [{"series": "Selective deposition: MoCl₅ [molybdenum pentachloride] on a layer of aniline on each surface", "what_changes": "the surface"}, {"series": "Selective deposition: each precursor on a layer of aniline on bare Cu(110)", "what_changes": "the precursor"}, {"series": "Selective deposition: MoCl₅ [molybdenum pentachloride] on a layer of each inhibitor on bare Cu(110)", "what_changes": "the inhibitor"}], "method": {"slab": "The slab was cut from the bulk crystal, with 6 atomic layers. The lowest 2 are held at the bulk's places. Learned potentials proposed the layer's packing. For this record DFT relaxed all but the 24 held atoms of the slab's 124 (Cu₇₂C₂₄H₂₄N₄), in a periodic cell of 10.07 by 10.68 Å at 90° (1.08 nm²) that is 27.5 Å high. Those atoms and that height are the full layer's.", "dft": "Plane-wave PAW DFT, with a cutoff of 510 eV (around which the plane waves fade out), a 2×2 mesh of k-points shifted from Γ by 0.5 and 0.5 of a step, Gaussian smearing of 0.2 eV and a dipole correction. Each gas is one molecule in a box, at the same cutoff. Structures were converged on r²SCAN+rVV10's own forces, to 0.05 eV/Å, or at worst 0.1, unless a doubt says otherwise, by our optimiser, in which a learned potential only chooses the next point. Each energy is then a single point with a search for lower electronic states, magnetic ones included. The values in optB88-vdW and rev-vdW-DF2 are such single points on r²SCAN+rVV10's structures, and not those methods' own minima or saddles.", "search": "The structures were proposed by the potential PET-MAD (PET-MAD-S 1.6, learned from r²SCAN without spin), with D3(BJ) added. For binding, the whole precursor was dropped on the layer from up to 32 starts, and the lowest were briefly annealed with the layer. A reaction's own start counts as bound too, unless the potential's way in to it has a hump that would hinder it. A lower start behind such a hump is noted, or listed as a reaction if it binds by over 1.8 eV. Each search's energies count from the lowest, in DFT, of a few forms of the layer alone, among them any lower one that it had itself made. These reactions were searched, unless a note says otherwise: the sort that is fastest on the clean face and up to two others, at the roomiest places that the layer leaves, and the likeliest of a few sorts of attack on the inhibitor. For each, the precursor was lowered into the layer from up to 32 starts, held with its bonds half made, and annealed. The lowest structures were climbed to saddles, or scanned along those bonds. Where the top was low, the precursor was also drawn back out by stages, to look for a higher point on its way in. DFT then converged the best path's top and its products, but didn't follow the path between them. A saddle has a negative curvature in DFT along the reacting bonds, and may have soft unstable motions besides. Where none was reached, the top is a structure that springs held, without the springs' energy, which can lie above or below the true saddle. Where the way in has a top too, the values are for the one whose free energy at 500 K is estimated to be higher, and each rate takes whichever is higher by its own method and temperature. One search or more was repeated with springs that keep the face's reacting atoms or the attacked inhibitor in place, as its first path had strayed. That can also bar a real path, such as one that pulls an atom out of the face. A second learned potential also annealed some of the best structures, and its structure is used where DFT found that clearly lower. A lower pose or path, or another reaction altogether, may exist.", "warnings": "The optimiser's points go through the program's interface for dynamics, which can warn of a trajectory's energy whenever the search jumps to an unrelated structure. A real change of electronic state at a given structure shows against its single point, and is then listed as a doubt.", "states": "All of these are r²SCAN+rVV10's, unless a key names another method. An atom's number is its place in the cell, and a bonded neighbour is any atom within about 1.3 times the sum of the covalent radii, which at a saddle can be a mere contact. Energies count from the surface before the step, with any arriving gas far away. Atoms' moments are Hirshfeld's. The dipole is the whole cell's, and is positive where its positive end is on top. The room above a site is the mean distance to the inhibitors' nearest heavy atom from points 1.5, 3 and 4.5 Å above it, each counted up to 6 Å. Positions are those of the precursor and the atoms that hold it, with the vacuum along +z.", "rates": "Rates are by transition-state theory, from each named method's energies on r²SCAN+rVV10's structures, with a value for each temperature. The spread is the range of the methods' logarithms. rev-vdW-DF2 and optB88-vdW are close kin, so their agreement shows little. Gases are ideal, with their translation, rigid rotation, symmetry number and spin. Vibrations from the clean face are r²SCAN+rVV10's harmonic ones for the same sort of state without the inhibitor, so they leave out any entropy that crowding takes. Estimated vibrations come from a rule of ours, which turns a gas's rigid motions into soft vibrations and is fitted to calculated ones, so their prefactors are only typical ones. On 919 calculated states, most of them outside that fit, it misses the free energy's thermal part by 12% on average (about 13-fold in a rate at 280 °C), and by far more with bulky ligands, so it's shifted to match a like calculated state where there is one. Every site is taken to cover 0.2 nm², to match the calculated one, to ignore its neighbours and to trap each molecule that strikes it while it's empty. Desorption follows from that by detailed balance. “At once” marks a constant over kT/h, about 10¹³ s⁻¹, where this theory fails and no spread is given. A reaction's rate is how fast an unreacted site is converted for good, if that were its only reaction. A product can fall back until its by-product leaves, or until a further step uses it up, which is assumed to take a second. Only the time that a site spends unreacted is counted, so a rate can exceed that step's. The rate includes the wait for a molecule, so it can't exceed the collisions, and methods that all reach that limit may still differ on the barrier. Tunnelling, other conformers and a weakly bound molecule's free gliding are left out, so the spread isn't the whole error. These are single steps on an ideal face, and not rates of growth. An unbonded top on the way in has a loose molecule's estimate, plus 0.14 eV at 500 K, which is the mean excess of six such tops' own vibrations on oxides."}, "known_errors": ["This method's transition states missed our check against measurements: r²SCAN+rVV10 put 18 of 19, mostly of small molecules on silicon and metals, lower against the gas than experiments do, and was off by 0.38 eV on average (76% of their mean size, or 3.7 decades in a rate at 250 °C), and rev-vdW-DF2 by 0.30 eV (59%). A second check judged r²SCAN+rVV10's mean errors by pass marks that we fixed beforehand. Its measurements are mostly of small molecules, and its desorptions mostly of weakly bound ones, near 200 K. The 55 free-energy barriers to desorption from metals were 22% off, mostly too high, which passes, but is no better than guessing one value for all (rev-vdW-DF2 was 30% off, mostly too low, and misses). Without Au and Ag r²SCAN+rVV10's error is 32%, which would miss. The 31 on bare oxides and graphite were 18% off, which passes (rev-vdW-DF2 was 29% off, and misses). The 20 prefactors of desorption were 1.5 decades off, mostly too high, which only just passes, but is no better than guessing one value for all. The 16 free-energy barriers to a first reaction on metals were 26% off, mostly too low, which misses (rev-vdW-DF2 was 26% off, mostly too low, and misses). The 14 free-energy barriers to a layer's decomposition on metals were 51% off, mostly too high, which misses, and is no better than guessing one value for all (rev-vdW-DF2 was 50% off, and misses). The worst was four times too high, in a perfect layer that left its fragments no free site, and 3 more layers gave no value. The 10 chances that a precursor reacts at a collision were 4.2 decades off, too high in 8, which misses, and is no better than guessing one value for all (rev-vdW-DF2 was 4.0 decades off, too high in 8, and misses). About half of those references are our estimates from the dose that saturates a face, whereas the calculation is for its best site. The 12 chances that H₂ or CH₄ reacts at a collision with a metal were 1.6 decades off, too high in 12, which passes (rev-vdW-DF2 was 1.0 decades off, too high in 10, and passes). The 43 full layers' densities were 27% off, which misses. On metals the outcome was right for 42 of 43 molecules that react on heating, and 18 of 27 that leave whole, which misses. Another 5 of its slowest cases hadn't ended. No rate was checked for a precursor of Mo, Ru or Hf, on a native oxide, or for any precursor on a layer.", "The layer is one packing in a small periodic cell, on an ideal slab, and a missing molecule repeats in every cell. A real layer has a range of gaps, and boundaries and dirt, and can spread aside to make room. A co-reactant can also change it, as by hydrolysing a silane's remaining ligands. So these numbers don't say whether a real film grows. No barrier in a layer has been checked against a measurement.", "Forty cases on layers were searched again, from another seed and with twice the effort. In r²SCAN+rVV10, 76 bound states moved by 0.06 eV on average (5% of the binding), and three were lower by 0.2 to 0.9 eV. 126 reactions' tops moved by 0.15 eV (13% of their mean distance from the gas's level): 12 were lower by 0.2 to 1.3 eV, and 14 higher by 0.2 to 1.0. So the fastest rate at 250 °C moved over a hundredfold on 17 of 75 faces. Both searches share their potentials and their rules for sites, and can miss the same path.", "Outside the rates, energies are electronic ones, extrapolated to no smearing, with no zero-point, thermal or entropy terms and no spin–orbit coupling. They hold for this slab and coverage, and the slab's size wasn't varied for this case.", "These are calculated steps on ideal slabs, and no forecast of whether or where a film grows, even where the methods agree. A rule that we built on such steps called 22 of 50 published cases of selective deposition rightly (44%), where always saying “no selectivity” gets 25."], "on_the_full_layer": {"the_layer_alone": {"room_above_the_roomiest_site_Å": 2.2, "work_function_eV": 3.71, "dipole_e_Å": 0.35}, "binding": {"doubts": ["Some of these results are doubtful; see the notes after them."], "value": {"quantity": "adsorption energy of the whole precursor, which is negative where it binds", "eV": {"r²SCAN+rVV10": -1.56, "optB88-vdW": -1.43, "rev-vdW-DF2": -1.17}, "agreement": "The slab's 3 methods with dispersion agree on the sign, and span 0.39 eV, or 25% of r²SCAN+rVV10's value."}, "held_by": "the charge that it has traded with the surface, with no bond or hydrogen bond, going by distances", "shortest_distances_Å": {"its Cl to an inhibitor's H": 2.45}, "height_of_its_Mo_above_the_undisturbed_layer's_highest_heavy_atom_Å": 1.0, "bader_charge_of_the_bound_molecule_e": -0.69, "notes_on_the_results": {"doubts": ["The whole precursor binds more strongly once it has entered between the inhibitors, which is listed as a reaction.", "The bound precursor is partly or wholly an ion, with no bond to the face or the layer. Such ions repel, so this binding holds only for about one to a cell, and doesn't show that they would fill the sites. No hybrid checked that transfer of charge, which semilocal functionals tend to overstate."]}}, "reactions": [{"sort": "scission of its Mo–Cl bond", "equation": "MoCl₅ → MoCl₄* + Cl*", "outcome": "Its products didn't keep their bonds as DFT relaxed them."}, {"sort": "an attack at the N that anchors the inhibitor, with a ligand going to the face's Cu", "equation": "[C₆H₆N]* + MoCl₅ → Cl* + [C₆H₆N]MoCl₄*", "outcome": "DFT converged a saddle. On the way in between the inhibitors, the potential found no hump that lay above both its own top of the reaction and a level 1.1 eV under the gas.", "doubts": ["Some of these results are doubtful; see the notes after them."], "values": [{"quantity": "energy of the saddle, from the layer and the gas apart", "eV": {"r²SCAN+rVV10": -1.05, "optB88-vdW": -0.45, "rev-vdW-DF2": -0.21}, "agreement": "The slab's 3 methods with dispersion agree on the sign, and span 0.84 eV, or 80% of r²SCAN+rVV10's value."}, {"quantity": "barrier, from the bound precursor to the saddle", "eV": {"r²SCAN+rVV10": 0.51, "optB88-vdW": 0.98, "rev-vdW-DF2": 0.95}, "agreement": "The slab's 3 methods with dispersion span 0.47 eV, or 92% of r²SCAN+rVV10's value."}, {"quantity": "reaction energy with all the products on the surface, from the layer and the gas apart", "eV": {"r²SCAN+rVV10": -1.6, "optB88-vdW": -1.2, "rev-vdW-DF2": -0.93}, "agreement": "The slab's 3 methods with dispersion agree on the sign, and span 0.67 eV, or 42% of r²SCAN+rVV10's value."}], "states": [{"state": "the reaction's top", "energy_eV": -1.05, "lengths_Å": {"Mo125–N73": 2.78, "Mo125–Cl126": 2.52, "Cl126–Cu61": 3.16, "N73–Cu61": 2.11}, "height_of_its_Mo_above_the_undisturbed_layer's_highest_heavy_atom_Å": -1.4, "bonded_neighbours_Å": {"Cu61": "N73 2.11, Cu64 2.45, Cu53 2.50, Cu50 2.54, Cu70 2.55, Cu41 2.55, Cu52 2.66, Cu49 2.67", "N73": "H80 1.03, C74 1.38, Cu61 2.11, Cu64 2.13", "Mo125": "Cl130 2.31, Cl129 2.32, Cl128 2.32, Cl126 2.52, Cl127 2.59", "Cl126": "Cu62 2.35, Mo125 2.52"}, "bader_charges_e": {"Cu61": 0.33, "N73": -1.23, "Mo125": 1.75, "Cl126": -0.62}, "moments_muB": {"cell": 2.27, "Cu61": 0.0, "N73": -0.01, "Mo125": 1.97, "Cl126": 0.03}, "work_function_eV": 5.05, "dipole_e_Å": -0.45}, {"state": "the products on the surface", "energy_eV": -1.6, "lengths_Å": {"Mo125–N73": 2.17, "Mo125–Cl126": 4.17, "Cl126–Cu61": 3.15, "N73–Cu61": 2.06}, "height_of_its_Mo_above_the_undisturbed_layer's_highest_heavy_atom_Å": -1.5, "bonded_neighbours_Å": {"Cu61": "N73 2.06, Cu41 2.50, Cu53 2.50, Cu64 2.51, Cu50 2.54, Cu70 2.56, Cu52 2.56, Cu49 2.61", "N73": "H80 1.03, C74 1.39, Cu61 2.06, Mo125 2.17", "Mo125": "N73 2.17, Cl129 2.23, Cl130 2.28, Cl128 2.34, Cl127 2.57, C74 2.52, C79 2.61", "Cl126": "Cu62 2.20, Cu65 2.41"}, "bader_charges_e": {"Cu61": 0.27, "N73": -1.22, "Mo125": 1.83, "Cl126": -0.57}, "moments_muB": {"cell": 1.76, "Cu61": 0.01, "N73": 0.02, "Mo125": 1.66, "Cl126": 0.0}, "work_function_eV": 4.78, "dipole_e_Å": -0.29}], "notes_on_the_results": {"doubts": ["Its saddle wasn't followed down to the reactants and the products."]}}, {"sort": "the whole precursor's entry between the inhibitors, to bind there", "equation": "MoCl₅ → MoCl₅*, between the inhibitors"}], "note_on_the_rates": "They have each molecule wait as the bound ion, whose coverage isn't known. For the gas meeting an empty site, which is an upper limit, the fastest has a log10 rate of 2.7 per site per second at 250 °C in r²SCAN+rVV10.", "rates": {"celsius": [250, 400, 550], "gas_pressure_Pa": 10, "log10_collisions_with_a_site_per_second": [4.1, 4.1, 4.0], "the_whole_molecule": {"vibrations": "estimated", "entropy_of_adsorption_J_per_mol_K_at_400_C_and_1_bar": -172, "desorption": {"log10_prefactor_per_second_at_400_C": 16.8, "arrhenius_activation_energy_eV_at_400_C": {"r²SCAN+rVV10": 1.41, "rev-vdW-DF2": 1.02, "optB88-vdW": 1.28}, "log10_rate_constant_per_second": {"r²SCAN+rVV10": [3.2, 6.3, 8.2], "rev-vdW-DF2": [7.0, 9.2, 10.6], "optB88-vdW": [4.5, 7.3, 9.0], "spread": [3.8, 2.9, 2.4]}}, "log10_share_of_sites_taken_if_it_did_not_react": {"r²SCAN+rVV10": [0.0, -2.2, -4.1], "rev-vdW-DF2": [-2.8, -5.1, -6.5], "optB88-vdW": [-0.5, -3.2, -4.9], "spread": [2.8, 2.9, 2.4]}}, "reactions": [{"equation": "[C₆H₆N]* + MoCl₅ → Cl* + [C₆H₆N]MoCl₄*, where the inhibitor's group is in square brackets", "note": "By r²SCAN+rVV10 at 250 °C its product mostly falls back, so its rate rests on the assumed further step, and would be higher if that is quicker.", "vibrations": "estimated", "over_its_transition_state_from_the_bound_molecule": {"log10_prefactor_per_second_at_400_C": 11.8, "log10_rate_constant_per_second": {"r²SCAN+rVV10": [6.9, 8.0, 8.7], "rev-vdW-DF2": [2.6, 4.7, 6.0], "optB88-vdW": [2.4, 4.5, 5.8], "spread": [4.5, 3.5, 2.9]}}, "log10_rate_per_site_per_second_if_it_were_the_only_reaction": {"r²SCAN+rVV10": [-0.5, -2.8, -4.9], "rev-vdW-DF2": [-6.0, -7.9, -9.0], "optB88-vdW": [-3.6, -5.9, -7.4], "spread": [5.5, 5.1, 4.1]}}, {"equation": "MoCl₅ → MoCl₅*, between the inhibitors"}]}}, "on_the_layer_with_one_molecule_missing": {"the_layer_alone": {"room_above_the_roomiest_site_Å": 3.6, "work_function_eV": 3.67, "dipole_e_Å": 0.4}, "binding": {"value": {"quantity": "adsorption energy of the whole precursor, which is negative where it binds", "eV": {"r²SCAN+rVV10": -3.88, "optB88-vdW": -3.29, "rev-vdW-DF2": -2.99}, "agreement": "The slab's 3 methods with dispersion agree on the sign, and span 0.89 eV, or 23% of r²SCAN+rVV10's value."}, "held_by": "bonding of its Mo to an inhibitor's N and bonding of its Cl to the face's Cu", "shortest_distances_Å": {"its Cl to the face's Cu": 2.21, "its Mo to an inhibitor's N": 1.98}, "height_of_its_Mo_above_the_undisturbed_layer's_highest_heavy_atom_Å": -1.7, "bader_charge_of_the_bound_molecule_e": -1.09}, "reactions": [{"sort": "scission of its Mo–Cl bond", "equation": "MoCl₅ → MoCl₄* + Cl*", "outcome": "DFT converged a saddle, which in the learned potential leads from the whole precursor to the products.", "doubts": ["Some of these results are doubtful; see the notes after them."], "values": [{"quantity": "energy of the saddle, from the layer and the gas apart", "eV": {"r²SCAN+rVV10": -3.71, "optB88-vdW": -2.99, "rev-vdW-DF2": -2.75}, "agreement": "The slab's 3 methods with dispersion agree on the sign, and span 0.96 eV, or 26% of r²SCAN+rVV10's value."}, {"quantity": "barrier, from the bound precursor to the saddle", "eV": {"r²SCAN+rVV10": 0.17, "optB88-vdW": 0.3, "rev-vdW-DF2": 0.24}, "agreement": "The slab's 3 methods with dispersion span 0.13 eV, or 76% of r²SCAN+rVV10's value."}, {"quantity": "that top less the same reaction's on the clean face, each from its own reactants apart, in its own cell and at its own best site, which needn't be the same one", "eV": {"r²SCAN+rVV10": 1.21, "optB88-vdW": 0.64, "rev-vdW-DF2": 0.87}, "agreement": "The slab's 3 methods with dispersion agree on the sign, and span 0.57 eV, or 47% of r²SCAN+rVV10's value."}, {"quantity": "reaction energy with all the products on the surface, from the layer and the gas apart", "eV": {"r²SCAN+rVV10": -3.96, "optB88-vdW": -3.13, "rev-vdW-DF2": -2.87}, "agreement": "The slab's 3 methods with dispersion agree on the sign, and span 1.09 eV, or 28% of r²SCAN+rVV10's value."}], "states": [{"state": "the reaction's top", "energy_eV": -3.71, "lengths_Å": {"Mo112–Cl114": 3.07, "Mo112–Cu61": 3.11, "Cl114–Cu62": 2.18}, "height_of_its_Mo_above_the_undisturbed_layer's_highest_heavy_atom_Å": -2.3, "bonded_neighbours_Å": {"Cu61": "N73 2.06, Cu50 2.51, Cu41 2.51, Cu70 2.52, Cu53 2.52, Cu64 2.53, Cu49 2.57, Cu52 2.58, Mo112 3.11", "Cu62": "Cl114 2.18, Cu42 2.38, Cu51 2.44, Cu54 2.45, Cu50 2.47, Cu53 2.47, Cu71 2.51, Cu65 2.57", "Mo112": "N73 2.09, Cl117 2.30, Cl113 2.30, Cl116 2.46, Cl115 2.99, Cu61 3.11", "Cl114": "Cu62 2.18, Cu65 2.43"}, "bader_charges_e": {"Cu61": 0.17, "Cu62": 0.19, "Mo112": 1.69, "Cl114": -0.58}, "moments_muB": {"cell": 2.53, "Cu61": 0.01, "Cu62": 0.0, "Mo112": 2.09, "Cl114": 0.01}, "work_function_eV": 4.88, "dipole_e_Å": -0.35}, {"state": "the products on the surface", "energy_eV": -3.96, "lengths_Å": {"Mo112–Cl114": 4.07, "Mo112–Cu61": 3.7, "Cl114–Cu62": 2.2}, "height_of_its_Mo_above_the_undisturbed_layer's_highest_heavy_atom_Å": -1.9, "bonded_neighbours_Å": {"Cu61": "N73 2.07, Cu41 2.45, Cu50 2.46, Cu70 2.49, Cu49 2.51, Cu53 2.51, Cu52 2.56, Cu64 2.58", "Cu62": "Cl114 2.20, Cu42 2.42, Cu53 2.47, Cu54 2.47, Cu51 2.48, Cu50 2.51, Cu71 2.52, Cu65 2.59", "Mo112": "N73 2.09, Cl113 2.31, Cl117 2.32, Cl116 2.45, Cl115 2.57", "Cl114": "Cu62 2.20, Cu65 2.33"}, "bader_charges_e": {"Cu61": 0.2, "Cu62": 0.22, "Mo112": 1.7, "Cl114": -0.57}, "moments_muB": {"cell": 2.83, "Cu61": 0.0, "Cu62": 0.0, "Mo112": 2.26, "Cl114": 0.0}, "work_function_eV": 5.05, "dipole_e_Å": -0.46}], "positions_Å": {"the reaction's top": "Cu61 7.57 0.06 12.31; Cu62 7.54 3.57 12.12; Cu65 10.10 3.57 12.39; Cu67 2.51 0.03 12.15; Cu70 5.05 0.03 12.20; Cu71 5.03 3.50 12.26; N73 8.01 -0.13 14.32; Mo112 6.38 0.97 15.04; Cl113 7.40 2.00 16.83; Cl114 8.40 3.07 14.06; Cl115 3.74 0.02 14.04; Cl116 4.99 2.92 14.47; Cl117 5.71 -0.72 16.43"}, "notes_on_the_results": {"doubts": ["The search moved inhibitors by up to 1.6 Å across the face, and the energies include that. No barrier to those moves was calculated, so the layer may block more than this shows.", "Bonds that the equation doesn't show have changed in the reaction's top (Mo112–Cl115 parted), and its energy includes that."]}}, {"sort": "the reaction of a pose as DFT relaxed it", "equation": "MoCl₅ → its products* (Mo–Cl parted)", "outcome": "A pose that the learned potential had reached from the gas, with springs keeping the precursor whole, reacted as DFT relaxed it. No barrier before that pose was searched for.", "values": [{"quantity": "reaction energy with all the products on the surface, from the layer and the gas apart", "eV": {"r²SCAN+rVV10": -3.77, "optB88-vdW": -3.26, "rev-vdW-DF2": -2.97}, "agreement": "The slab's 3 methods with dispersion agree on the sign, and span 0.80 eV, or 21% of r²SCAN+rVV10's value."}], "states": [{"state": "the products on the surface", "energy_eV": -3.77, "height_of_its_Mo_above_the_undisturbed_layer's_highest_heavy_atom_Å": -1.7, "bonded_neighbours_Å": {"Mo112": "N73 2.27, Cl115 2.29, Cl113 2.30, Cl117 2.32, Cl114 2.49, Cl116 2.72"}, "bader_charges_e": {"Mo112": 1.83}, "moments_muB": {"cell": 2.32, "Mo112": 1.9}, "work_function_eV": 5.27, "dipole_e_Å": -0.58}]}], "not_searched": ["No further reaction was searched, since in the learned potential the precursor reacts freely with the face itself."], "note_on_the_rates": "The bound precursor hardly leaves at these temperatures, so its metal is taken up however slowly it then reacts.", "rates": {"celsius": [250, 400, 550], "gas_pressure_Pa": 10, "log10_collisions_with_a_site_per_second": [4.1, 4.1, 4.0], "the_whole_molecule": {"vibrations": "estimated", "entropy_of_adsorption_J_per_mol_K_at_400_C_and_1_bar": -200, "desorption": {"log10_prefactor_per_second_at_400_C": 18.3, "arrhenius_activation_energy_eV_at_400_C": {"r²SCAN+rVV10": 3.8, "rev-vdW-DF2": 2.91, "optB88-vdW": 3.21}, "log10_rate_constant_per_second": {"r²SCAN+rVV10": [-18.3, -10.1, -5.0], "rev-vdW-DF2": [-9.8, -3.5, 0.5], "optB88-vdW": [-12.7, -5.7, -1.4], "spread": [8.5, 6.6, 5.5]}}, "log10_share_of_sites_taken_if_it_did_not_react": {"r²SCAN+rVV10": [0.0, 0.0, 0.0], "rev-vdW-DF2": [0.0, 0.0, 0.0], "optB88-vdW": [0.0, 0.0, 0.0], "spread": [0.0, 0.0, 0.0]}}, "reactions": [{"equation": "MoCl₅ → MoCl₄* + Cl*", "note": "By r²SCAN+rVV10 at 250 °C its product mostly falls back, so its rate rests on the assumed further step, and would be higher if that is quicker, as when its parts move apart on the metal or one of them desorbs.", "vibrations": "from the clean face and estimated", "over_its_transition_state_from_the_bound_molecule": {"log10_prefactor_per_second_at_400_C": 13.2, "arrhenius_activation_energy_eV_at_400_C": {"r²SCAN+rVV10": 0.23, "rev-vdW-DF2": 0.3, "optB88-vdW": 0.36}, "log10_rate_constant_per_second": {"r²SCAN+rVV10": [11.0, 11.5, 11.8], "rev-vdW-DF2": [10.3, 11.0, 11.4], "optB88-vdW": [9.7, 10.5, 11.0], "spread": [1.3, 1.0, 0.8]}}, "log10_reverse_rate_constant_per_second": {"r²SCAN+rVV10": [10.1, 10.6, 10.9], "rev-vdW-DF2": [11.3, 11.6, 11.7], "optB88-vdW": [11.2, 11.5, 11.6], "spread": [1.2, 1.0, 0.8]}, "log10_rate_of_first_reaching_its_product_per_site_per_second": {"r²SCAN+rVV10": [4.1, 4.1, 4.0], "rev-vdW-DF2": [4.1, 4.1, 4.0], "optB88-vdW": [4.1, 4.1, 4.0], "spread": [0.0, 0.0, 0.0]}, "log10_rate_per_site_per_second_if_it_were_the_only_reaction": {"r²SCAN+rVV10": [1.0, 0.9, 0.9], "rev-vdW-DF2": [-1.0, -0.6, -0.4], "optB88-vdW": [-1.4, -1.0, -0.6], "spread": [2.4, 1.9, 1.5]}}, {"equation": "MoCl₅ → its products* (Mo–Cl parted)", "note": "No barrier was found on the path to its product. By r²SCAN+rVV10 at 250 °C its product mostly falls back, so its rate rests on the assumed further step, and would be higher if that is quicker.", "vibrations": "estimated", "log10_rate_per_site_per_second_if_it_were_the_only_reaction": {"r²SCAN+rVV10": [-0.9, -0.6, -0.3], "rev-vdW-DF2": [-0.1, 0.1, 0.2], "optB88-vdW": [-0.1, 0.1, 0.2], "spread": [0.8, 0.7, 0.5]}}]}}, "run_times": ["annealing of the layer with the learned potential PET-MAD and D3(BJ), 2 runs (111 to 124 atoms): 396 to 712 s each on 16 vCPUs (AMD EPYC).", "search for the precursor's poses on the layer with the learned potential PET-MAD and D3(BJ), 2 runs (117 to 130 atoms): 529 to 547 s each on 16 vCPUs (AMD EPYC, Intel Xeon).", "search for the precursor's reaction in the layer with the learned potential PET-MAD and D3(BJ), 4 runs (117 to 130 atoms): 2,257 to 3,473 s each on 16 vCPUs (Intel Xeon).", "r²SCAN+rVV10 relaxation of a molecule in the DFT code, with the learned potential PET-MAD choosing the steps (6 atoms): 102 s on 8 vCPUs (AMD EPYC).", "r²SCAN+rVV10 single point of a molecule in the DFT code, with a search for lower electronic states (6 atoms): 49 s on 8 vCPUs (AMD EPYC).", "r²SCAN+rVV10 relaxation, with the learned potential PET-MAD choosing the steps, 15 runs (111 to 130 atoms): 44 to 2,851 s each on 16 vCPUs (AMD EPYC, Intel Xeon).", "anneals by molecular dynamics, and relaxations with a learned potential, and not DFT, 5 runs (117 to 130 atoms): 66 to 185 s each on one shared H100.", "r²SCAN+rVV10 single point, with a search for lower electronic states, 11 runs (111 to 130 atoms): 448 to 1,263 s each on 16 vCPUs (AMD EPYC, Intel Xeon).", "r²SCAN+rVV10 held relaxation, with the learned potential PET-MAD choosing the steps (130 atoms): 1,264 s on 16 vCPUs (Intel Xeon).", "r²SCAN+rVV10 search for a saddle in the DFT code, with the learned potential PET-MAD choosing the steps, 3 runs (117 to 130 atoms): 876 to 3,398 s each on 16 vCPUs (AMD EPYC, Intel Xeon).", "rev-vdW-DF2 single point, with a search for lower electronic states, 11 runs (111 to 130 atoms): 343 to 1,175 s each on 16 vCPUs (AMD EPYC, Intel Xeon).", "optB88-vdW single point, with a search for lower electronic states, 11 runs (111 to 130 atoms): 261 to 1,141 s each on 16 vCPUs (AMD EPYC, Intel Xeon).", "rev-vdW-DF2 single point of a molecule in the DFT code, with a search for lower electronic states (6 atoms): 35 s on 8 vCPUs (AMD EPYC).", "optB88-vdW single point of a molecule in the DFT code, with a search for lower electronic states (6 atoms): 52 s on 8 vCPUs (AMD EPYC)."]}